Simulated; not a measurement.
{"formula": "Sr2Sn2As2P", "space_group": "C2/m", "property": "electric field gradients and quadrupole couplings", "method": {"name": "r²SCAN+rVV10", "program": "dft", "known_error": "In our tests on 74 crystals, 83 quadrupole couplings of various elements lay typically 10% from the measured ones, and within 25% four times in five, though small ones can be far off."}, "notes": ["The gradients are for atoms at rest. Vzz is the tensor's principal value of largest size. A coupling is the size of eQVzz/h, for the isotope's tabulated quadrupole moment Q (Stone, IAEA, INDC(NDS)-0833, 2021).", "Spin–orbit coupling is left out, which can move the gradients at and beside Sn. In our tests it moved some heavy elements' by next to nothing, and Bi's in Bi₂Se₃ by over half."], "caution": "Some of these results are doubtful; see the notes after them.", "values": {"sites": {"Sr": {"Vzz_1e21_V_per_m2": 3.81, "asymmetry": 0.35, "isotope": "87Sr", "quadrupole_coupling_size_MHz": 28.1, "highest_NQR_line_MHz": 4.64}, "Sn": {"Vzz_1e21_V_per_m2": -5.65, "asymmetry": 0.12}, "As": {"Vzz_1e21_V_per_m2": -16.6, "asymmetry": 0.42, "Vzz_axis": "at 84° to its shortest bond (to Sn)", "isotope": "75As", "quadrupole_coupling_size_MHz": 125, "highest_NQR_line_MHz": 64.3}, "P": {"Vzz_1e21_V_per_m2": 12.6, "asymmetry": 0.12}}}, "structure": {"cell": {"a": 15.058, "b": 4.199, "c": 6.694, "beta": 107.14}, "sites": [["Sr", "4i", 0.3489, 0, 0.8252], ["Sn", "4i", 0.0741, 0, 0.6901], ["As", "4i", 0.3175, 0, 0.3211], ["P", "2a", 0, 0, 0]], "relaxed_in": "r²SCAN+rVV10", "starting_structure": "a calculated one from the Alexandria database"}, "ground_state": {"method": "r²SCAN+rVV10", "program": "dft", "energy_above_hull_meV_per_atom": 63, "magnetic_order": "none"}, "notes_on_the_results": {"notes": ["By Löwdin's projections, As's p orbital along the axis of Vzz holds 1.49 electrons, and the two across it 1.17 each on average. These counts move charge from anions to cations, so they compare only between sites with like neighbours, and to about 0.03 electron. In our tests such counts followed large changes of a gradient, but not always those of about 10%.", "At Sr, Sn and P, a coarser mesh of k-points may change the gradient by up to a quarter, or by 0.04 × 10²¹ V/m² where it is small."]}, "run_times": {"this_property": ["r²SCAN+rVV10 single point with electric field gradients, 2 runs (7 atoms): 19 s (1,024 k-points) and 38 s (2,160 k-points) on 16 vCPUs (AMD EPYC).", "r²SCAN+rVV10 single point (7 atoms, 450 k-points): 17 s on 16 vCPUs (AMD EPYC).", "Together these used 20 vCPU-minutes."]}}